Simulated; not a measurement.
{"formula": "Sc4Bi2N", "space_group": "I4/mmm", "property": "optical response and colour of a metal", "method": {"name": "r²SCAN", "program": "dft", "known_error": "In our tests on 21 metals, its reflectance near 633 nm missed the measured one by 4 percentage points in the median, but by 19 to 28 in copper, TiN and AuAl₂, and in an earlier test by 38 in VN."}, "notes": ["The spectrum is that of independent particles, without local fields or spin–orbit coupling. The free electrons' damping isn't calculated, but taken as 0.1 eV. The transitions between bands are smeared by 0.1 eV, and their lifetimes, which would smooth peaks and dips, are left out.", "A reflectance is a flat surface's at normal incidence, and the colour is that of its mirror reflection in daylight. They and ε are means over polarisations. The film is free-standing and has that mean ε, and the sunlight is AM1.5G. The sphere is far smaller than the wavelength, and a value for a range is a mean over photon energy. The dip is the lowest clear local minimum from 390 to 750 nm, and its place is only rough.", "These are the figures of the magnetic order that is given, and can change much with that order. The plasma energy and colour can be far off if the moments are false.", "The lowest plasmon is taken as the first energy at which ε₁ rises through zero with an ε₂ under 2, or under 5 if that zero is sharp. The strongest peak of energy loss can lie far higher. Over 8 eV ε₁ often grazes zero, so the plasmon can be many eV wide, and another zero could have counted. Its energy hasn't been tested against measurement."], "caution": "The crystal's structure or ground state is in some doubt; see the notes after the results.", "structure": {"cell": {"a": 4.415, "c": 15.186}, "sites": [["Sc", "4c", 0, 0.5, 0], ["Sc", "4e", 0, 0, 0.1503], ["Bi", "4e", 0, 0, 0.3519], ["N", "2a", 0, 0, 0]], "relaxed_in": "r²SCAN", "starting_structure": "a calculated one from the Alexandria database"}, "values": {"unscreened_plasma_energy_of_free_electrons_eV": 2.78, "least_unscreened_plasma_energy_over_polarisations_eV": 2.12, "polarisation_of_plasmon_and_onset": "across c", "lowest_plasmon_eV": 14.84, "interband_onset_eV": null, "reflectance_percent": {"450 nm": 35, "550 nm": 30, "633 nm": 31, "650 nm": 31}, "permittivity_at_633_nm": {"ε1": 4.2, "ε2": 7.5}, "dip_in_reflectance": {"wavelength_nm": 540, "reflectance_percent": 30}, "interband_ε2": {"0.5 eV": 47, "0.75 eV": 33, "1 eV": 25, "1.25 eV": 13, "1.5 eV": 7.5, "2 eV": 7.3, "3 eV": 11, "5 eV": 10}, "colour_CIELAB": {"L*": 62, "a*": 2, "b*": -6, "C*": 6}, "sunlight_absorbed_by_an_opaque_piece_percent": 55, "daylight_through_a_10_nm_film_percent": 48, "width_of_hyperbolic_range_eV": 0.0, "absorption_of_a_small_sphere_in_water_um2_per_um3": {"400 to 700 nm": 13, "700 to 1350 nm": 11}, "mean_interband_ε2_from_800_to_2500_nm": 24}, "ground_state": {"method": "r²SCAN", "program": "dft", "energy_above_hull_meV_per_atom": 55, "magnetic_order": "ferromagnetic"}, "notes_on_the_results": {"notes": ["The free electrons' plasma energy is 2.78 eV (3.1 across c and 2.1 along c). The plasmon is given for light polarised across c, where the crystal conducts best. That polarisation's ε₁ first rises through zero at 1.65 eV, but with an ε₂ of 6.1 that is too damped to count as a plasmon. The lowest zero that is sharp, or has little loss, is the plasmon at 14.84 eV.", "Up to 8 eV, the mean ε₂ of the transitions between bands has a local peak of 13 at 4.6 eV. For light polarised across c, the ε₂ of the transitions between bands is already over 1 at 0.3 eV, the lowest energy that is looked at, so no onset is given. A clear window, in which it stays under 1 just above the plasmon, is looked for only where the plasmon lies under 5 eV.", "At 633 nm, depending on the polarisation, it reflects 28% across c and 35% along c, a contrast of 7 points.", "Between 0.5 and 5 eV, a small sphere of it in water absorbs with its most prominent peak at 1.54 eV, where its cross-section for each volume is 20 μm² per μm³ and ε is −2.6 + 6.4i for the polarisation that absorbs most. By 5 eV that cross-section has risen further, to 49. The sphere's plasmon needs ε₁ near −3.5 and a small ε₂.", "From 0.62 eV to 1.65 eV, ε₁ is negative for one polarisation and positive for another, and that is the widest of several such stretches. But to count as hyperbolic it has to be larger in size than ε₂ in both, and no such range is 0.05 eV wide. Within that stretch it comes nearest at 1.54 eV, where ε is −2.6 + 6.4i across c and 4.0 + 9.4i along c.", "The remaining notes are on the crystal's structure and ground state.", "DFT often gives a metal weak moments that the real one lacks, so this one's may not be real."]}, "run_times": {"this_property": ["r²SCAN single point with independent-particle optics (7 atoms, 576 k-points, 107 bands, k·p interpolation between the k-points, spin-polarised): 1.8 min on 4 vCPUs (AMD EPYC)."]}}